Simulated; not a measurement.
{"formula": "Zr2Mn3Ga", "space_group": "R-3m", "property": "Bader charges", "method": {"name": "r²SCAN, with Bader's analysis of the density", "program": "our DFT code", "known_error": "In our tests on over 100 crystals, our DFT code's and VASP's mean charges of an element differed by 0.01 e in the median, and by about 0.3 e at most, in perchlorates, where our DFT code's match a calculation with all the electrons."}, "notes": ["A Bader charge is not an oxidation state: in a salt it's usually smaller, and in an alloy it also counts how the atoms share the space.", "Our own script averages the atoms' charges, and gives any maximum of the density on a bond between two like atoms of a non-metal or metalloid to those atoms.", "Electrons between the atoms, as in an electride, count as an atom's unless the density has a maximum there.", "The remaining notes are on the crystal's structure and ground state.", "r²SCAN can give a metal moments that are too large, or that the real one lacks, and can choose the wrong order.", "r²SCAN's large moments on Mn made several metals' volumes over 5% too large in our tests."], "caution": "The crystal's structure or ground state is in some doubt; see the notes after the results.", "values": {"mean_charges_e": {"Zr": 1.12, "Mn": -0.44, "Ga": -0.93}, "mean_basin_volumes_Å3": {"Zr": 16.5, "Mn": 16.4, "Ga": 18.6}}, "structure": {"cell": {"a": 5.227, "c": 12.796}, "sites": [["Zr", "6c", 0, 0, 0.3793], ["Mn", "9d", 0.5, 0, 0.5], ["Ga", "3a", 0, 0, 0]], "relaxed_in": "r²SCAN", "starting_structure": "a calculated one from the Alexandria database"}, "ground_state": {"method": "r²SCAN", "program": "our DFT code", "energy_above_hull_meV_per_atom": 23, "magnetic_order": "antiferromagnetic"}, "notes_on_the_results": {"notes": ["The remaining notes are on the crystal's structure and ground state.", "Another structure of this formula, one built by analogy with a form of Zr₂Fe₃Ga, in space group P6_3/mmc, lies 18 meV per atom below the crystal.", "A non-collinear magnetic order, of which none was calculated, is likely to be lower.", "In its magnetic order, a distortion strains the crystal by up to 1.9% and shifts atoms by up to 0.02 Å, which is averaged out in the structure that is given."]}, "run_times": {"this_property": ["Our DFT code, r²SCAN single point with Bader charges (12 atoms, 480 k-points, spin-polarised): 63 s on 16 vCPUs (Intel Xeon)."]}}